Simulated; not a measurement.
{"material": "A stack of MoSe₂, WSe₂ and WSe₂, from the bottom, stacked as AbA CaC AbA", "series": ["A stack of MoSe₂, WSe₂ and WSe₂, from the bottom: the stacking changes"], "method": "Plane-wave PAW DFT in VASP, with static nuclei and a dipole correction, for a free-standing stack. It's relaxed in r²SCAN+rVV10 at 380 eV and 12×12 k-points, and again in each of rev-vdW-DF2, optB86b-vdW and LDA, on that method's own lattice. The layers are strained to one lattice, at which their tensions cancel, so there is no moiré. HSE06-D3(BJ) gives single points on the r²SCAN+rVV10 structures, at 350 eV and 9×9 k-points. Levels are generalised Kohn–Sham ones, on the mesh and the lines of symmetry, or for HSE06 on its mesh and at the main method's edges and valleys. Spin–orbit coupling is left out unless it's named, and starts with spin were tried in r²SCAN+rVV10. Each layer's type of structure is assumed, and it may never have been made in that form. The stacking is chosen, and keeps its threefold symmetry. It needn't be the lowest. The FFT grids are set by hand, so that compared runs share them, and VASP warns wherever one is under its accurate size.", "definitions": "A stacking's letters are its planes' sites from the bottom, with capitals for the anions and a space between layers. Two layers are parallel if the sites run the same way from the first plane of each to its second. The binding energy is against the layers alone on the same lattice, per area of one interface, and a spacing is between the facing planes of atoms. The potential's step is the electrostatic potential in the vacuum above less that below, and so is positive where the dipole points up. An electron's vacuum level is that much higher below than above. The polarisation is the dipole per area, which is ε₀ times the step. The moved electrons are those that cross the middle of a gap as the layers are put together.", "known_errors": ["Against measurements, r²SCAN+rVV10's mean absolute error, as a share of their mean, is 16% for the steps of BN's and four dichalcogenides' parallel stacks of 2 to 6 layers (chiefly Wang et al., arXiv:2108.07659, and Cao et al., arXiv:2407.20303; 14 values, mostly too low; 18% in changes between like cases, with 13 of 16 the right way; mark met); 0.3% for hexagonal layers' lattice constants, against their bulk crystals' (11 values, mostly too high; 2.2% in changes between like cases, with 53 of 53 the right way; mark met); 1.6% for the distances between layers' middles, against their bulk crystals' (13 values, mostly too high; 3.4% in changes between like cases, with 67 of 67 the right way; mark met). The marks are our own, and were set beforehand.", "r²SCAN+rVV10's steps are 10% off measured ones in bilayers and 20% in thicker stacks, for BN and dichalcogenides. It puts MoS₂'s above those of WS₂, MoSe₂ and WSe₂, where the one study of all four puts it lowest.", "The LDA has no long-range dispersion. Its binding energies in an early sample of bilayers differ from r²SCAN+rVV10's by 34% (144 cases, mostly below, and 50% at worst).", "Band edges and gaps weren't checked against measurements. These methods' gaps, HSE06's included, are usually under a free layer's quasiparticle gap."], "layers": [{"layer": "MoSe₂", "structure": "trigonal prismatic (H)", "r²SCAN+rVV10": {"own_lattice_constant_A": 3.302, "strain_percent": 0.02, "size_of_its_own_step_V": 0.0}}, {"layer": "WSe₂", "structure": "trigonal prismatic (H)", "r²SCAN+rVV10": {"own_lattice_constant_A": 3.303, "strain_percent": -0.01, "size_of_its_own_step_V": 0.0}}], "each_layer_against_the_one_below": ["parallel", "parallel"], "lattice_constant_A": {"r²SCAN+rVV10": 3.303, "rev-vdW-DF2": 3.297, "optB86b-vdW": 3.295, "LDA": 3.25}, "binding_energy_meV_per_A2": {"r²SCAN+rVV10": 21.6, "LDA": 12.6}, "spacings_from_the_bottom_A": {"r²SCAN+rVV10": [3.263, 3.28], "rev-vdW-DF2": [3.165, 3.185], "optB86b-vdW": [3.179, 3.199], "LDA": [3.058, 3.086]}, "potential's_step_mV": {"r²SCAN+rVV10": 36.1, "rev-vdW-DF2": 41.9, "optB86b-vdW": 41.4, "LDA": 47.5, "HSE06-D3(BJ)": 29.6}, "methods_agree_on_its_sign": "yes", "polarisation_pC_per_m": {"r²SCAN+rVV10": 0.32, "rev-vdW-DF2": 0.371, "optB86b-vdW": 0.367, "LDA": 0.421, "HSE06-D3(BJ)": 0.262}, "electrons_moved_up_across_each_gap_1e12_per_cm2": {"r²SCAN+rVV10": [-2.6, 1.5]}, "gap_eV": {"r²SCAN+rVV10": 1.198, "rev-vdW-DF2": 1.099, "rev-vdW-DF2 with spin–orbit coupling": 0.939, "optB86b-vdW": 1.123, "LDA": 1.041, "HSE06": 1.563}, "valence_and_conduction_edges_against_the_vacuum_above_eV": {"r²SCAN+rVV10": [-5.169, -3.971], "rev-vdW-DF2": [-5.18, -4.081], "rev-vdW-DF2 with spin–orbit coupling": [-5.083, -4.144], "optB86b-vdW": [-5.143, -4.02], "LDA": [-5.164, -4.123], "HSE06": [-5.347, -3.785]}, "their_places": {"r²SCAN+rVV10": ["Γ, with 15%, 58% and 27% on the layers from the bottom", "K, with 100%, 0% and 0% on the layers from the bottom"], "rev-vdW-DF2 with spin–orbit coupling": ["K, with 0%, 1% and 99% on the layers from the bottom", "0.56 of the way from Γ to K, with 38%, 47% and 15% on the layers from the bottom"], "HSE06": ["Γ, with 14%, 59% and 27% on the layers from the bottom", "K, with 100%, 0% and 0% on the layers from the bottom"]}, "r²SCAN+rVV10_structure": {"cell_A": [[2.8604, -1.6514, 0.0], [2.8604, 1.6514, 0.0], [0.0, 0.0, 31.0]], "fractional_positions": {"Se": "0.0000 0.0000 0.2334; 0.0000 0.0000 0.3405; 0.6667 0.6667 0.4458; 0.6667 0.6667 0.5534; 0.0000 0.0000 0.6592; 0.0000 0.0000 0.7668", "Mo": "0.3333 0.3333 0.2870", "W": "0.0000 0.0000 0.4996; 0.3333 0.3333 0.7130"}}, "run_times": ["r²SCAN+rVV10 relaxation in VASP, 8 runs (3 atoms): 38 to 112 s each on 8 vCPUs (AMD EPYC).", "r²SCAN+rVV10 relaxation in VASP, 5 runs (3 to 9 atoms): 89 to 404 s each on 16 vCPUs (AMD EPYC, Intel Xeon).", "r²SCAN+rVV10 single point and bands in VASP (9 atoms): 288 s on 16 vCPUs (Intel Xeon).", "rev-vdW-DF2 relaxation in VASP, 11 runs (3 to 9 atoms): 27 to 368 s each on 8 vCPUs (AMD EPYC, Intel Xeon).", "rev-vdW-DF2 single point and bands in VASP (9 atoms): 157 s on 16 vCPUs (AMD EPYC).", "rev-vdW-DF2 single point and bands with spin–orbit coupling in VASP (9 atoms): 722 s on 32 vCPUs (AMD EPYC).", "optB86b-vdW relaxation in VASP, 11 runs (3 to 9 atoms): 34 to 320 s each on 8 vCPUs (AMD EPYC, Intel Xeon).", "optB86b-vdW single point and bands in VASP (9 atoms): 172 s on 16 vCPUs (AMD EPYC).", "LDA relaxation in VASP, 11 runs (3 to 9 atoms): 19 to 276 s each on 8 vCPUs (AMD EPYC, Intel Xeon).", "LDA single point and bands in VASP (9 atoms): 142 s on 16 vCPUs (AMD EPYC).", "r²SCAN+rVV10 single points with spin in VASP (9 atoms): 653 s on 16 vCPUs (Intel Xeon).", "r²SCAN+rVV10 single points of the layers, together and alone, in VASP (9 atoms): 255 s on 16 vCPUs (AMD EPYC).", "HSE06-D3(BJ) single point in VASP (9 atoms): 2,948 s on 32 vCPUs (AMD EPYC)."]}